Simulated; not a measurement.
{"formula": "RhZn2In", "space_group": "I4/mmm", "property": "Bader charges", "method": {"name": "r²SCAN, with Bader's analysis of the density", "program": "our DFT code", "known_error": "In our tests on over 100 crystals, our DFT code's and VASP's mean charges of an element differed by 0.01 e in the median, and by about 0.3 e at most, in perchlorates, where our DFT code's match a calculation with all the electrons."}, "notes": ["A Bader charge is not an oxidation state: in a salt it's usually smaller, and in an alloy it also counts how the atoms share the space.", "Our own script averages the atoms' charges, and gives any maximum of the density on a bond between two like atoms of a non-metal or metalloid to those atoms.", "Electrons between the atoms, as in an electride, count as an atom's unless the density has a maximum there."], "structure": {"cell": {"a": 3.829, "c": 8.397}, "sites": [["Rh", "2a", 0, 0, 0], ["Zn", "4d", 0, 0.5, 0.25], ["In", "2b", 0, 0, 0.5]], "relaxed_in": "r²SCAN", "starting_structure": "a calculated one from the Alexandria database"}, "values": {"mean_charges_e": {"Rh": -0.78, "Zn": 0.14, "In": 0.5}, "mean_basin_volumes_Å3": {"Rh": 18.7, "Zn": 13.5, "In": 15.9}}, "ground_state": {"method": "r²SCAN", "program": "our DFT code", "energy_above_hull_meV_per_atom": 100, "magnetic_order": "none"}, "run_times": {"this_property": ["Our DFT code, r²SCAN single point with Bader charges (4 atoms, 3,456 k-points): 43 s on 4 vCPUs (Intel Xeon)."]}}